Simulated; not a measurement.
{"formula": "SrCaS6", "space_group": "C2", "property": "relaxed structure and formation energy", "method": {"name": "r²SCAN", "program": "dft", "known_error": "On compounds other than oxides and halides in our tests, it missed measured formation enthalpies by 0.06 eV per atom and volumes by 1.6% on average. Its competing phases and elements may have used any of our builds. Put on one zero, their energies agreed within 0.13 meV per atom in nine of ten, but about one magnetic run in fifty ended in another state."}, "notes": ["A learned potential took the relaxation's first steps, and DFT finished it. No distortion of lower symmetry was looked for, except any that an order of spins or orbitals brings, so the crystal may be unstable against one.", "The hull is built from a list of measured and predicted phases of these elements, in the same method. Most of those were relaxed by a learned potential and then loosely by DFT, which in a few left the potential's cell as it was.", "A label such as S1 counts that element's sites, in the structure's order.", "The formation energy is relative to fcc Sr (ferromagnetic in r²SCAN, unlike the real metal; the moments lower that metal by about 8 meV per Sr atom), fcc Ca and orthorhombic S₈.", "Our list of phases has no other structure of this formula, so none was compared.", "The gap in r²SCAN is typically 20 to 30% too narrow, by our tests."], "structure": {"cell": {"a": 7.881, "b": 7.075, "c": 6.838, "beta": 90.7}, "sites": [["Sr", "2a", 0, 0, 0], ["Ca", "2b", 0, 0.495, 0.5], ["S", "2a", 0, 0.456, 0], ["S", "2b", 0, 0.9697, 0.5], ["S", "4c", 0.1583, 0.6331, 0.8441], ["S", "4c", 0.1751, 0.1493, 0.6342]], "relaxed_in": "r²SCAN", "before_relaxation": {"source": "a calculated one from the Open Quantum Materials Database", "space_group": "C2", "cell": {"a": 7.867, "b": 7.092, "c": 6.867, "beta": 90.5}, "sites": [["Sr", "2a", 0, 0, 0], ["Ca", "2b", 0, 0.4939, 0.5], ["S", "2a", 0, 0.4561, 0], ["S", "2b", 0, 0.9671, 0.5], ["S", "4c", 0.1585, 0.6335, 0.8426], ["S", "4c", 0.1748, 0.1484, 0.6337]]}}, "values": {"formation_energy_eV_per_atom": -1.165, "energy_above_hull_meV_per_atom": 66, "cohesive_energy_eV_per_atom": 3.87, "band_gap_eV": 1.29, "gap_is_direct": true, "least_direct_gap_eV": 1.29, "density_g_per_cm3": 2.79, "volume_Å3_per_atom": 23.83, "magnetic_order": "none", "dimensions_of_bonding": 3, "is_polar": true, "nearest_neighbours_Å": {"S–S": 2.07, "Ca–S": 2.82, "Sr–S": 3.03}, "neighbours": {"Sr": "9 S at 3.03 to 3.43 Å [3 more S at 3.85 to 3.95 Å]", "Ca": "9 S (6 at 2.82 to 2.95 and 3 at 3.36 to 3.43 Å) [1 more S at 3.72 Å]", "S1": "2 S at 2.07 Å (106° apart), 1 Sr at 3.23 Å and 2 Ca at 3.43 Å", "S2": "2 S at 2.08 Å (105° apart), 1 Ca at 3.36 Å and 2 Sr at 3.43 Å", "S3": "1 S at 2.07 Å, 1 Ca at 2.82 Å and 2 Sr at 3.03 and 3.08 Å", "S4": "1 S at 2.08 Å, 2 Ca at 2.94 and 2.95 Å and 1 Sr at 3.06 Å"}, "lowest_mixture_of_other_formulas": [{"formula": "S", "share_of_atoms": 0.5}, {"formula": "CaS", "space_group": "Fm-3m", "share_of_atoms": 0.25, "formation_energy_eV_per_atom": -2.461, "structure_is_from": "the Materials Project"}, {"formula": "SrS", "space_group": "Fm-3m", "share_of_atoms": 0.25, "formation_energy_eV_per_atom": -2.464, "structure_is_from": "the Materials Project"}], "energy_above_that_mixture_meV_per_atom": 66}, "notes_on_the_results": {"notes": ["Through its 9 S, Sr shares edges with 4 Ca, and corners with 6 Sr and 4 Ca. Through its 9 S, Ca shares edges with 4 Sr, and corners with 4 Sr and 6 Ca.", "No moments survive from a start with parallel spins.", "The band gap is direct, at the zone-boundary point k = (1, 0, 0). Here k is in the reciprocal axes of the conventional cell."]}, "run_times": {"relaxation_and_ground_state": ["The learned potential PET-MAD, first guess at the structure, which DFT may not use (8 atoms): 11 s on 4 vCPUs (AMD EPYC).", "r²SCAN single point, 2 runs (8 atoms): 14 s (60 k-points, spin-polarised) and 17 s (196 k-points) on 4 vCPUs (AMD EPYC).", "r²SCAN relaxation (8 atoms, 60 k-points, 6 steps): 17 s on 4 vCPUs (AMD EPYC).", "r²SCAN single point with band energies, 2 runs (8 atoms, 60 k-points): 11 s (bands at 15 k-points) and 27 s (bands at 109 k-points) on 4 vCPUs (AMD EPYC).", "Together these used 6.5 vCPU-minutes."]}}